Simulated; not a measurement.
{"material": "amorphous SiO₂/largely crystalline HfO₂ with an oxide layer of 50% Ho and 50% W", "family": "dipole layers between amorphous silica and largely crystalline hafnia", "design": {"dopant": "W", "codopant": "Ho", "share": 50}, "added_cations_1e14_per_cm2": {"Ho": 3.63, "W": 3.63}, "method": "Learned potentials made this structure. NEP89 quenched the two films, and PET-MAD relaxed them, and then, with every mass set to 25 u, melted the middle of the stack at 5000 K, held it at 3200 K for 4.5 ps, cooled it to 1400 K in 9 ps and then to 100 K, and relaxed it. r²SCAN in our DFT code at 500 eV (PAW, Γ point, dipole correction) then relaxed it for up to 12 steps, towards 0.12 eV/Å. Atoms tagged 0 stayed where the potentials put them, and those tagged 2 moved as one body. The undoped stacks' and crystalline oxides' values were calculated beforehand in our DFT code, with the same PAW files. A threshold shift is the vacuum step of a blank, which is the same stack with a layer of HfO₂, less this stack's. The learned potential is poor for open 4f shells, so it melted Y in place of Ho, and only the DFT relaxation tells the two apart. There Ho is trivalent, with its 4f electrons held in the core, so their levels are left out of the gap.", "check_against_measurements": "This method missed its check: for six elements, differences between mean shifts were 0.32 V off, where 0.25 was allowed and predicting no change gives 0.44. That supports a large change's direction, and not its size. The other quantities are unchecked. No measured shift was compared for Ho. No measured shift was compared for W.", "limits": "There is no silicon channel, gate metal or fixed charge, and the layer was put at the interface by hand. The potentials have no explicit long-range electrostatics. PET-MAD's energies favour large dipoles more than r²SCAN's do, so it probably exaggerates differences between layers. The slab's free faces can set its gap. The melt's height is fixed by an assumed volume for each oxide, which the added thickness mostly repeats.", "note": "This is one small glass. Its step scatters from glass to glass by 0.6 to 1.2 V, depending on the layer, so only the mean of many is a prediction. A state's shares are as our DFT code divides it among the atoms, and another division would give other shares.", "caution": "Some of these results are doubtful; see the notes after them.", "zero_of_the_shifts": "The blank only adds HfO₂ to HfO₂, which should shift nothing, yet its vacuum step lies 0.26 ± 0.05 V from that of the stack with no layer, for an unknown cause. So the zero of these shifts is unsure by about that much, and those from the blank were mostly more negative than the measured ones. This layer's mean shift is negative from the blank and positive from the stack with no layer, so the calculation doesn't show which way it moves a threshold.", "threshold_shift_of_all_cells_V": {"mean": -0.226, "standard_error": 0.082, "cells": 126, "mean_from_the_stack_with_no_layer": 0.037}, "r2SCAN": {"vacuum_step_hafnia_less_silica_eV": -1.036, "slab_gap_eV": 3.172, "highest_filled_state_shares": {"Si": 0.01, "O": 0.94, "Hf": 0.04, "Ho": 0.01, "W": 0.0}, "lowest_empty_state_shares": {"Si": 0.0, "O": 0.42, "Hf": 0.07, "Ho": 0.0, "W": 0.5}, "threshold_shift_V": -0.504, "largest_force_left_eV_per_angstrom": 0.08, "dopants": {"Ho": {"effective_coordination_number": 5.31, "oxygen_bond_angstrom": 2.249, "share_of_its_oxygens_on_Si": 0.41, "share_of_its_oxygens_on_Hf": 0.27}, "W": {"effective_coordination_number": 4.03, "oxygen_bond_angstrom": 1.795, "share_of_its_oxygens_on_Si": 0.0, "share_of_its_oxygens_on_Hf": 0.47}}, "Si_O_Si_bridges": 44, "oxygens_on_one_Si": 8, "O_O_bonds": 0}, "structure_from_the_learned_potentials": {"cell_angstrom": [10.5, 10.5, 30.0], "elements": "Si O Si O O O O Si Si Si O Si Si O O O O O Si O O O Si Si O O Si O O Si Si O Si O O O O O Si O O Si O O O O O Si Si O O O O Si Si O O O O O O Si Si O O O O Si O Si O O O Hf Hf O Hf Hf O Hf Hf O O O O O O O O O Hf Hf Hf O O O O O O O Hf Hf Hf Hf O O O O Hf O O O Hf O O Hf O O O O O Hf O O O O O Hf O O O O Hf O Hf Hf Hf Hf O O O O O Hf O O O Ho O O W O Ho O O O O O O O W O W O Ho O W O O Ho", "tags": "11111001000011011001110101010110000100111000010100101100000111001011101122211121121121111122211112121112121211111212221211212212111211111211122111111111111111111111111111", "positions_angstrom": [[6.346, 6.934, 9.604], [0.862, 0.919, 12.724], [1.768, 4.397, 10.583], [3.304, 1.081, 12.024], [7.216, 0.452, 9.768], [4.228, 0.771, 6.002], [3.615, 0.023, 8.356], [10.068, 6.213, 10.089], [8.544, 1.323, 6.118], [1.654, 8.799, 6.622], [7.317, 7.693, 6.099], [6.32, 3.353, 6.154], [7.585, 4.615, 10.973], [7.127, 3.314, 10.116], [10.498, 6.438, 8.543], [6.652, 5.933, 10.84], [9.015, 5.014, 10.362], [3.289, 8.769, 6.453], [4.272, 9.977, 6.971], [6.606, 8.45, 10.041], [1.026, 10.162, 15.256], [0.083, 9.023, 12.419], [1.027, 1.058, 5.833], [5.833, 3.02, 9.181], [3.034, 5.487, 8.019], [4.861, 1.986, 9.978], [7.544, 6.204, 6.742], [9.448, 7.61, 10.574], [8.376, 9.32, 7.982], [4.806, 1.353, 11.478], [6.766, 2.898, 13.32], [3.107, 3.1, 7.128], [0.102, 6.146, 6.963], [7.594, 2.522, 5.569], [7.888, 10.376, 5.702], [1.561, 4.353, 15.065], [9.104, 5.886, 6.434], [1.35, 9.315, 8.164], [1.77, 1.492, 11.553], [9.677, 10.228, 9.992], [0.844, 5.68, 10.939], [2.081, 4.222, 7.663], [1.308, 1.248, 7.439], [0.946, 4.78, 6.656], [2.177, 1.953, 5.055], [1.643, 3.12, 11.55], [8.712, 1.345, 7.762], [6.821, 9.805, 10.872], [7.343, 9.203, 6.702], [6.665, 4.953, 6.161], [3.766, 8.471, 15.086], [1.139, 9.95, 5.575], [5.526, 10.403, 11.602], [4.015, 5.518, 9.281], [8.544, 0.18, 8.886], [5.803, 9.532, 7.094], [6.145, 2.661, 7.632], [0.892, 7.412, 6.314], [7.179, 6.339, 8.32], [7.518, 4.215, 12.561], [1.423, 3.806, 9.092], [1.808, 0.244, 16.537], [2.012, 0.276, 8.55], [4.918, 3.121, 5.317], [3.263, 5.023, 10.62], [10.025, 1.533, 5.473], [1.707, 0.849, 10.034], [9.543, 9.099, 11.221], [5.155, 4.447, 9.0], [3.613, 2.255, 5.828], [4.744, 6.944, 9.333], [8.077, 9.526, 11.872], [2.172, 9.683, 23.096], [9.178, 8.012, 24.226], [0.439, 5.575, 22.618], [0.458, 6.315, 20.656], [9.193, 2.689, 22.066], [8.894, 2.649, 17.602], [9.188, 4.586, 23.124], [4.116, 8.09, 17.066], [5.673, 7.542, 20.392], [7.429, 6.767, 24.354], [4.252, 6.261, 16.187], [0.409, 3.704, 21.496], [5.676, 1.62, 23.801], [0.291, 3.372, 17.831], [7.682, 1.112, 21.808], [4.323, 8.957, 19.96], [2.21, 1.841, 19.95], [6.1, 3.658, 14.608], [3.919, 0.284, 23.633], [7.42, 0.284, 23.645], [5.676, 8.02, 24.22], [2.87, 7.189, 18.439], [3.954, 3.626, 21.59], [0.468, 8.528, 19.511], [10.131, 7.875, 16.21], [3.931, 9.206, 24.936], [7.426, 6.984, 16.575], [9.179, 1.616, 23.817], [0.448, 0.156, 19.839], [2.134, 2.692, 18.054], [3.849, 0.418, 20.029], [3.939, 5.578, 22.617], [5.559, 6.918, 18.468], [2.178, 1.62, 23.799], [7.397, 6.258, 20.636], [2.167, 7.113, 22.42], [7.349, 5.437, 18.517], [3.833, 1.177, 21.869], [7.043, 1.398, 17.832], [7.17, 8.841, 20.309], [2.156, 2.707, 21.992], [5.689, 4.592, 23.114], [9.081, 6.726, 18.662], [0.418, 0.282, 23.644], [5.669, 7.112, 22.414], [3.928, 6.765, 24.357], [7.85, 1.767, 13.487], [0.424, 9.202, 24.945], [7.43, 3.607, 21.636], [7.656, 0.294, 19.854], [7.418, 9.205, 24.945], [9.312, 9.845, 20.645], [2.188, 4.59, 23.115], [0.429, 6.761, 24.363], [5.689, 4.448, 19.094], [7.444, 5.576, 22.616], [2.178, 4.504, 19.196], [9.223, 1.542, 19.422], [3.727, 5.154, 13.749], [5.678, 9.685, 23.084], [3.988, 5.317, 18.527], [1.608, 7.064, 14.464], [0.14, 5.158, 18.944], [9.148, 7.836, 20.35], [5.693, 2.639, 21.968], [2.175, 8.015, 24.225], [5.97, 6.82, 13.931], [2.176, 9.839, 20.552], [0.394, 1.18, 21.785], [9.182, 7.109, 22.418], [9.172, 9.679, 23.099], [2.231, 7.818, 20.265], [5.695, 9.534, 17.146], [8.221, 9.544, 15.313], [3.902, 6.282, 20.649], [3.752, 3.423, 15.087], [4.17, 1.366, 18.206], [9.546, 5.559, 14.68], [8.555, 8.443, 16.658], [8.86, 4.238, 19.249], [7.376, 5.395, 14.958], [2.404, 1.744, 16.165], [5.439, 2.435, 12.489], [7.768, 4.257, 16.912], [3.631, 3.811, 17.203], [0.767, 5.879, 17.177], [2.946, 9.753, 17.152], [3.557, 7.739, 12.673], [5.496, 0.805, 17.108], [9.381, 1.784, 15.985], [4.202, 6.853, 14.086], [0.984, 0.676, 17.913], [1.934, 9.136, 13.516], [5.772, 1.151, 20.289], [0.671, 5.839, 15.373], [8.494, 9.49, 18.138], [5.13, 1.399, 15.524], [9.533, 0.636, 14.203]]}, "structure_after_r2SCAN": {"cell_angstrom": [10.5, 10.5, 30.0], "elements": "Si O Si O O O O Si Si Si O Si Si O O O O O Si O O O Si Si O O Si O O Si Si O Si O O O O O Si O O Si O O O O O Si Si O O O O Si Si O O O O O O Si Si O O O O Si O Si O O O Hf Hf O Hf Hf O Hf Hf O O O O O O O O O Hf Hf Hf O O O O O O O Hf Hf Hf Hf O O O O Hf O O O Hf O O Hf O O O O O Hf O O O O O Hf O O O O Hf O Hf Hf Hf Hf O O O O O Hf O O O Ho O O W O Ho O O O O O O O W O W O Ho O W O O Ho", "tags": "11111001000011011001110101010110000100111000010100101100000111001011101122211121121121111122211112121112121211111212221211212212111211111211122111111111111111111111111111", "positions_angstrom": [[6.37, 6.978, 9.602], [0.779, 1.069, 12.536], [1.816, 4.482, 10.579], [3.306, 1.019, 12.02], [7.245, 0.451, 9.794], [4.228, 0.771, 6.002], [3.615, 0.023, 8.356], [10.06, 6.218, 10.077], [8.544, 1.323, 6.118], [1.654, 8.799, 6.622], [7.317, 7.693, 6.099], [6.32, 3.353, 6.154], [7.601, 4.617, 10.864], [7.115, 3.295, 10.072], [10.498, 6.438, 8.543], [6.652, 5.927, 10.801], [9.008, 5.004, 10.221], [3.289, 8.769, 6.453], [4.272, 9.977, 6.971], [6.627, 8.468, 10.125], [1.21, 10.349, 14.948], [0.286, 9.068, 12.23], [1.027, 1.058, 5.833], [5.802, 3.005, 9.173], [3.034, 5.487, 8.019], [4.861, 1.945, 9.983], [7.544, 6.204, 6.742], [9.426, 7.605, 10.567], [8.376, 9.32, 7.982], [4.828, 1.36, 11.502], [6.793, 2.957, 13.221], [3.107, 3.1, 7.128], [0.102, 6.146, 6.963], [7.594, 2.522, 5.569], [7.888, 10.376, 5.702], [1.69, 4.515, 14.384], [9.104, 5.886, 6.434], [1.35, 9.315, 8.164], [1.815, 1.578, 11.481], [9.727, 10.235, 9.926], [0.79, 5.664, 10.98], [2.081, 4.222, 7.663], [1.308, 1.248, 7.439], [0.946, 4.78, 6.656], [2.177, 1.953, 5.055], [1.901, 3.198, 11.544], [8.712, 1.345, 7.762], [6.894, 9.83, 10.94], [7.343, 9.203, 6.702], [6.665, 4.953, 6.161], [3.931, 8.86, 14.797], [1.139, 9.95, 5.575], [5.632, 10.474, 11.703], [4.032, 5.578, 9.256], [8.544, 0.18, 8.886], [5.803, 9.532, 7.094], [6.145, 2.661, 7.632], [0.892, 7.412, 6.314], [7.179, 6.339, 8.32], [7.609, 4.229, 12.445], [1.449, 3.839, 9.114], [1.948, 0.562, 16.167], [2.012, 0.276, 8.55], [4.918, 3.121, 5.317], [3.247, 5.225, 10.611], [10.025, 1.533, 5.473], [1.745, 0.924, 9.992], [9.636, 9.112, 11.155], [5.098, 4.421, 9.038], [3.613, 2.255, 5.828], [4.789, 6.987, 9.251], [8.204, 9.564, 11.874], [2.405, 9.98, 22.558], [9.411, 8.309, 23.688], [0.672, 5.872, 22.08], [0.693, 6.622, 20.122], [9.42, 2.976, 21.468], [9.181, 2.964, 17.154], [9.42, 4.883, 22.586], [4.278, 8.547, 16.768], [5.877, 7.864, 19.88], [7.662, 7.064, 23.816], [4.376, 6.681, 15.884], [0.652, 4.006, 20.965], [5.909, 1.917, 23.263], [0.54, 3.724, 17.329], [7.835, 1.431, 21.288], [4.494, 9.254, 19.444], [2.438, 2.18, 19.428], [6.226, 3.838, 14.461], [4.152, 0.581, 23.095], [7.653, 0.581, 23.107], [5.908, 8.317, 23.682], [2.99, 7.522, 17.973], [4.197, 3.92, 21.059], [0.678, 8.874, 19.068], [10.333, 8.178, 15.697], [4.164, 9.503, 24.398], [7.656, 7.137, 16.157], [9.412, 1.913, 23.279], [0.655, 0.488, 19.372], [2.376, 3.055, 17.541], [4.041, 0.74, 19.45], [4.172, 5.876, 22.079], [5.756, 7.318, 17.959], [2.41, 1.917, 23.261], [7.609, 6.568, 20.069], [2.4, 7.41, 21.882], [7.592, 5.772, 17.974], [4.085, 1.455, 21.315], [7.348, 1.789, 17.33], [7.376, 9.175, 19.868], [2.397, 3.008, 21.464], [5.922, 4.889, 22.576], [9.329, 7.145, 18.094], [0.651, 0.579, 23.106], [5.902, 7.409, 21.876], [4.161, 7.062, 23.819], [7.794, 1.752, 13.266], [0.657, 9.499, 24.407], [7.653, 3.921, 21.077], [7.866, 0.602, 19.339], [7.651, 9.502, 24.407], [9.517, 10.19, 20.175], [2.421, 4.887, 22.577], [0.662, 7.058, 23.825], [5.9, 4.787, 18.344], [7.676, 5.873, 22.078], [2.442, 4.854, 18.605], [9.423, 1.961, 19.088], [4.029, 5.446, 13.509], [5.91, 9.982, 22.546], [4.199, 5.682, 17.819], [1.911, 7.277, 14.018], [0.408, 5.535, 18.381], [9.351, 8.199, 19.841], [5.932, 2.929, 21.448], [2.408, 8.312, 23.687], [6.192, 7.128, 13.704], [2.391, 10.187, 20.053], [0.644, 1.491, 21.272], [9.414, 7.406, 21.88], [9.405, 9.976, 22.561], [2.454, 8.157, 19.806], [5.854, 9.977, 16.984], [8.26, 9.717, 15.039], [4.144, 6.601, 20.134], [3.862, 3.514, 14.492], [4.395, 1.884, 17.698], [9.717, 5.89, 14.06], [8.786, 8.61, 16.322], [9.14, 4.648, 18.742], [7.593, 5.586, 14.515], [2.564, 2.008, 15.678], [5.352, 2.562, 12.47], [8.125, 4.547, 16.407], [3.773, 4.167, 16.518], [0.96, 6.122, 16.53], [3.095, 10.194, 16.965], [3.836, 8.033, 12.407], [5.746, 1.228, 16.701], [9.597, 2.055, 15.537], [4.421, 7.16, 13.852], [1.051, 1.077, 17.448], [2.161, 9.384, 13.243], [5.982, 1.421, 19.684], [0.87, 6.021, 14.744], [8.767, 9.781, 17.739], [5.296, 1.527, 15.061], [9.569, 0.721, 13.945]]}, "notes_on_the_results": {"known_limit": "Where our DFT code holds a lanthanide's 4f shell in the core, it uses pslibrary's PAW files with an added f projector. That projector was set by agreement with VASP, so a repeat in VASP isn't wholly independent. "}, "run_times": ["melt and quench of 2 cells with the learned potential PET-MAD, 64 runs (170 atoms): 2,266 to 6,085 s each on 4 vCPUs (AMD EPYC, Intel Xeon).", "r²SCAN relaxation in our DFT code, 127 runs (170 atoms): 151 to 2,371 s each on 16 vCPUs (AMD EPYC, Intel Xeon).", "HSE06 single point in our DFT code, 4 runs (170 atoms): 523 to 592 s each on 16 vCPUs (AMD EPYC)."]}